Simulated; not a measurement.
{"material": "amorphous Co₃₄Fe₂₉B₂₄Ta₁₃", "nominal_atomic_percent": {"B": 24.0, "Co": 34.0, "Fe": 29.0, "Ta": 13.0}, "how_its_cells_were_made": "The learned potential PET-OMat-S 1.0 cooled 4 melts of about 100 atoms (starting temperature 3400 to 3800 K) at 93 to 100 K/ps, with its pressure corrected to DFT's, to 45% of their starting temperature, and then to 300 K in a few ps. VASP, in r²SCAN at one k-point, with collinear spin from a ferromagnetic start, then relaxed each glass's atoms and volume at 0 K. So fast a quench leaves more disorder than a real glass has, and the composition may really crystallise or unmix.", "cell": "Number 3 of 4. One cell's values scatter about the glass's.", "atoms_in_the_cell": {"B": 24, "Co": 33, "Fe": 29, "Ta": 13}, "structure": {"method": "A learned potential's quench, relaxed in r²SCAN by VASP.", "cubic_cell_side_angstrom": 10.196, "positions_angstrom": {"B": [[3.84, 4.92, 1.82], [0.44, 8.49, 9.51], [2.61, 6.26, 8.25], [4.32, 9.06, 8.57], [6.04, 3.51, 6.41], [1.24, 5.16, 0.79], [3.58, 7.75, 0.44], [7.44, 5.36, 0.91], [4.66, 6.0, 6.61], [6.09, 9.38, 4.9], [8.64, 6.25, 0.02], [0.68, 7.78, 5.55], [8.06, 9.74, 8.56], [1.4, 9.96, 9.2], [0.45, 4.55, 6.9], [1.46, 9.33, 5.17], [0.47, 3.99, 1.77], [4.37, 4.22, 0.37], [8.17, 3.5, 8.65], [2.32, 1.18, 1.48], [8.69, 1.08, 5.83], [0.74, 3.43, 0.08], [0.75, 1.07, 8.14], [6.0, 1.51, 2.92]], "Co": [[5.87, 1.08, 0.93], [5.3, 8.73, 0.48], [2.48, 3.51, 1.12], [4.51, 1.97, 6.97], [9.49, 8.1, 0.85], [8.8, 10.0, 2.32], [4.09, 6.87, 2.26], [8.59, 1.33, 7.77], [6.44, 2.74, 8.24], [4.0, 6.18, 4.73], [1.63, 7.23, 1.45], [6.68, 3.05, 4.3], [7.53, 9.59, 0.34], [0.47, 6.48, 9.73], [9.47, 1.83, 4.06], [8.97, 4.13, 0.26], [6.31, 5.29, 5.47], [9.49, 3.96, 3.4], [5.91, 9.58, 2.72], [7.72, 8.41, 4.19], [2.32, 8.13, 9.04], [1.27, 0.18, 3.38], [2.18, 7.61, 4.01], [5.13, 1.03, 4.67], [9.64, 0.12, 9.71], [6.71, 1.48, 6.27], [1.09, 9.64, 1.07], [9.24, 5.24, 8.23], [2.88, 0.73, 5.39], [8.77, 7.77, 8.73], [9.73, 5.85, 1.88], [1.63, 1.66, 9.81], [4.12, 8.96, 4.41]], "Fe": [[4.5, 7.03, 8.5], [5.43, 6.13, 0.28], [1.57, 4.54, 8.77], [6.47, 8.27, 8.58], [3.89, 0.88, 2.71], [2.04, 2.42, 3.35], [5.97, 0.43, 8.7], [2.25, 2.67, 7.33], [7.61, 2.62, 2.17], [3.04, 5.83, 0.04], [0.65, 1.28, 6.02], [7.95, 1.77, 10.08], [2.41, 5.23, 6.27], [0.28, 5.72, 4.98], [0.78, 6.66, 7.39], [6.4, 3.7, 0.19], [10.14, 2.92, 8.41], [4.98, 9.82, 6.67], [9.56, 9.66, 4.92], [1.02, 3.46, 5.18], [5.8, 7.34, 3.86], [7.49, 0.63, 4.13], [5.86, 7.62, 6.21], [4.69, 3.0, 2.31], [3.04, 8.99, 2.25], [8.14, 5.81, 3.89], [3.39, 10.01, 0.08], [2.86, 0.27, 7.83], [7.6, 9.46, 6.56]], "Ta": [[7.31, 7.49, 1.7], [2.06, 5.21, 3.21], [10.19, 1.8, 1.56], [4.26, 4.35, 8.15], [10.05, 7.89, 3.28], [8.49, 3.65, 6.18], [0.16, 9.24, 7.29], [4.09, 2.11, 9.73], [8.6, 7.0, 6.18], [2.97, 7.97, 6.49], [6.8, 5.49, 8.03], [5.96, 5.01, 2.76], [4.05, 3.55, 5.04]]}}, "density": {"method": "The volume that VASP's r²SCAN gave after the learned potential's quench.", "known_error": "Against 31 measured amorphous metals it was 3% high on average, and its root-mean-square error in a change was 9%.", "g_per_cm3": 9.68}}